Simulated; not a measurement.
{"formula": "Li2C6H4O8S2·2H2O", "space_group": "P-1", "property": "point defect", "of": {"defect": "S vacancy"}, "method": {"name": "r²SCAN+rVV10 supercell at one k-point, searched from several starting structures in PBEsol, corrected for its size, and set against HSE06's band edges", "program": "VASP 6.6.1, with our DFT code for the band edges and the permittivity, and pydefect 0.10.1 for the correction", "known_error": "Seven anion vacancies' levels were 0.6 eV from measured ones on average; formation energies were 0.5 eV off for Schottky and Frenkel pairs, nearly all in halides, and a like calculation of neutral oxygen vacancies was 0.8 eV off."}, "notes": ["Charges from +2 to −2 were calculated, in a supercell of 112 atoms whose images lie 10.6 Å apart. There, at one mean-value k-point, away from Γ, VASP relaxed 16 defect structures with PBEsol, and then, with r²SCAN+rVV10, the best at each charge that the defect held. A relaxation stops, often at its first step in the second functional, once it is predicted to gain under 4 meV more in the first or 8 meV in the second, and that gain is counted. One that runs out of steps may have up to 50 meV left. The size correction (after Kumagai and Oba) uses a static permittivity of 4.0 to 4.9 by axis.", "Each charge's spin was chosen at a k-point that splits degenerate levels, and in PBEsol unless another came close there, so a higher one may be the true one. Only the nearest neighbours are listed, so longer bonds may be left out.", "The remaining notes are on the crystal's structure and ground state.", "The gap in r²SCAN+rVV10 is typically 20 to 30% too narrow, by our tests."], "caution": "Some of these results are doubtful; see the notes after them.", "values": {"stable_charges": null, "transition_levels": null, "formation_energy_with_fermi_level_at_valence_band_top_eV": null, "formation_energy_with_fermi_level_in_mid_gap_eV": null}, "structure": {"cell": {"a": 4.686, "b": 7.057, "c": 8.341, "alpha": 92.62, "beta": 95.51, "gamma": 101.29}, "sites": [["Li", "2i", 0.1804, 0.3529, 0.4726], ["H", "2i", 0.0032, 0.0753, 0.2818], ["H", "2i", 0.2344, 0.9757, 0.6078], ["H", "2i", 0.3348, 0.8078, 0.9541], ["H", "2i", 0.3718, 0.7324, 0.6853], ["C", "2i", 0.4065, 0.6729, 0.9729], ["C", "2i", 0.4048, 0.5984, 0.1241], ["C", "2i", 0.5022, 0.5744, 0.8471], ["O", "2i", 0.11, 0.8623, 0.6471], ["O", "2i", 0.0796, 0.5903, 0.3586], ["O", "2i", 0.1892, 0.8893, 0.2162], ["O", "2i", 0.4387, 0.2068, 0.5987], ["O", "2i", 0.5074, 0.641, 0.6972], ["S", "2i", 0.298, 0.7291, 0.2853]], "relaxed_in": "r²SCAN+rVV10", "starting_structure": "a measured one from the Crystallography Open Database"}, "ground_state": {"method": "r²SCAN+rVV10", "program": "our DFT code", "energy_above_hull_meV_per_atom": 126, "magnetic_order": "none"}, "notes_on_the_results": {"notes": ["The band edges are HSE06's, by our DFT code, 4.2 eV apart. Aligned by the mean electrostatic potential, HSE06's valence-band top lies 0.47 eV below r²SCAN+rVV10's, and its conduction-band bottom 0.36 eV above r²SCAN+rVV10's, whose gap is 3.36 eV with the supercell's settings. Unless it is said below, a deep level stays put while those edges move, so its depth changes by that edge's shift.", "The defect's levels aren't settled, since at a charge of +2, 0 and −1 a run didn't finish or didn't settle.", "The study goes on without counting those runs of the defect, so none of the numbers below is settled. As the Fermi level rises through the gap, the defect's charge goes from +1 to −1, then −2. (+1/−1) lies 1.58 eV above the valence-band top and 2.60 eV below the conduction-band bottom. It takes more than one electron at once (negative U), and there the charge 0 lies 0.33 eV higher. (−1/−2) lies 2.74 eV above the valence-band top and 1.44 eV below the conduction-band bottom.", "At a charge of −1, with one unpaired electron and 74% of the atoms' spin on two O and two C, one O atom nearby moves 2.5 Å, into the empty site, and then has 1 C at 1.26 Å, while one other O atom moves 1.6 Å, and 8 atoms have between them formed 3 H–O bonds of 0.99 to 1.06 Å, 1 C–O bond of 1.26 Å and 1 O–O bond of 1.46 Å. At a charge of +1, with one unpaired electron and 66% of the atoms' spin on two O, one O atom nearby moves 2.5 Å, into the empty site, and then has 1 O at 1.24 Å, while 2 other O atoms move 1.4 to 2.4 Å, and 4 atoms have between them formed 1 O–O bond of 1.24 Å and 1 C–O bond of 1.27 Å. At a charge of −2, one O atom nearby moves 2.3 Å, into the empty site, and then has 1 C at 1.28 Å, while one other O atom moves 1.7 Å, and 8 atoms have between them formed 3 H–O bonds of 0.99 to 1.05 Å, 1 C–O bond of 1.28 Å and 1 O–O bond of 1.46 Å.", "Formation energy, not settled: 5.79 eV with the Fermi level in mid-gap (4.71 eV at the valence-band top and 2.25 eV at the conduction-band bottom), with a chemical potential, counted from the element at 0 K, of 0.00 eV for S, in equilibrium with elemental C, elemental S, solid CO₂ from the Materials Project and solid H₂O from the Materials Project. By these energies the crystal can't form from H₂ and O₂ at 1000 K and 1 bar (−0.71 eV for H and −1.10 eV for O), so, of the growths that its competing phases allow, the one that needs the least of those gases is taken, whether or not it is the best. These energies put the crystal 126 meV per atom above its competing phases of other formulas, so it is taken as level with them, which narrows the chemical potentials' range or fixes them.", "At a charge of +1 the defect can capture an electron from the conduction-band bottom, which frees 2.26 eV. Its luminescence isn't settled, since its levels aren't, so these numbers are only for information. The atoms then move, by 9.8 amu^½ Å in mass-weighted distance, and give 0.41 eV to phonons, so the emission peaks at 1.86 eV. Of that relaxation, 0.30 eV is the correction for the cell's size, mostly for the ions' polarisation beyond it. The motion and its forces are only those within the cell. By the forces that set off that motion, the phonons' mean energy is 270 meV, and so the Huang–Rhys factor is 1.5. That makes the band 0.78 eV wide at half its height in the cold, and 0.78 eV at 300 K. The two states' parabolas cross 2.1 eV up, which is the classical barrier to capture without light. Any error in HSE06's gap passes into these energies. This capture is at the level (+1/0), 1.92 eV above the valence-band top and 2.26 eV below the conduction-band bottom. That isn't among the levels above, since the state at a charge of 0 misses being stable by 0.33 eV where it comes nearest. In that state, one O atom nearby moves 2.1 Å, into the empty site, and then has 1 C at 1.31 Å, while one other O atom moves 1.1 Å, and 4 atoms have between them formed 1 C–O bond of 1.31 Å and 1 O–O bond of 1.33 Å.", "At a charge of +2, 0 and −1 at least one starting structure didn't settle, or rearranged the whole cell, and is left out. The spin isn't settled, since with three unpaired electrons the charge of +1 lies only about 0.10 eV higher than with one."]}, "run_times": {"this_property": ["Our DFT code, r²SCAN single point, 2 runs (28 atoms): 6 s (40 k-points) and 15 s (160 k-points) on 16 vCPUs (AMD EPYC).", "Our DFT code, r²SCAN single point with band energies, 2 runs (28 atoms, 40 k-points): 10 s (bands at 23 k-points) and 15 s (bands at 141 k-points) on 16 vCPUs (AMD EPYC).", "Our DFT code, HSE06 single point with band energies (28 atoms, 24 k-points, bands at 2 k-points): 47 s on 16 vCPUs (AMD EPYC).", "Our DFT code, r²SCAN single point with band energies (28 atoms, 72 k-points, bands at 4 k-points): 14 s on 16 vCPUs (Intel Xeon).", "Our DFT code, r²SCAN DFPT Γ-point phonons, permittivity and Born charges with their ground state (28 atoms, 40 k-points, further k-points of its own for the field's response): 99 s on 16 vCPUs (Intel Xeon).", "pydefect, finite-size charge corrections, 26 runs: 2 to 4 s each on 4 vCPUs, summing to 63 s.", "Its runs, timed or not, include those on the perfect crystal, and any on an element, but not those behind its hull of competing phases."]}}